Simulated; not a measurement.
{"formula": "Sc5Mg4", "space_group": "I4/mmm", "property": "orbital make-up of the electronic states", "method": {"name": "r²SCAN, with Löwdin's projections of the states", "program": "our DFT code", "known_error": "In our tests on 61 crystals, our DFT code and VASP agreed within 0.05 eV on a centre and 1 point on a share nine times in ten, but another choice of orbitals often changes a share by 10 to 60% of itself, and typically moves a centre by 0.1 eV, or by 0.3 for an early metal's d and 0.7 for a metal's p."}, "notes": ["Our DFT code projects the states on free atoms' orbitals, made orthogonal by Löwdin's method, and our own script averages over energy, so counts and shares are approximate.", "A shell's centre is the mean energy of the middle 80% of its filled states, over all its element's atoms, and its marks are the means around their 10% and 90% points. Its count includes its share of the bonds, so a formally empty shell has one too.", "Energies are from the Fermi level, and states are counted down to −17 eV. A shell may have gaps between its marks, so its centre is a mean and needn't be a level. Weight in a distant band can pull a mark far out, and the centre too.", "Densities of states are of both spins, and are converged to about 5%, except beside narrow peaks and in dips. Those at the Fermi level are averaged over about 0.1 eV, so beside a steep edge they take in its tail.", "The rest of the states lies in shells that aren't named, such as most elements' outer s, or in no orbital, as between the atoms. Most metals' empty p shells aren't projected on, so their neighbours' counts and shares take in part of that weight.", "The d shell of Sc is wide enough to take in part of the neighbours' states, so its weight in the filled states and at the Fermi level can be too high.", "The remaining notes are on the crystal's structure and ground state.", "r²SCAN can give a metal moments that are too large, or that the real one lacks, and can choose the wrong order."], "caution": "The crystal's structure or ground state is in some doubt; see the notes after the results.", "values": {"filled_shells": {"Sc 3d": {"electrons_per_atom": 2.0, "centre_eV": -0.89, "lower_mark_eV": -2.3, "upper_mark_eV": -0.2}}, "states_at_the_fermi_level_per_eV_per_atom": 0.92, "mean_states_per_eV_per_atom_in_ranges_from_the_fermi_level": {"−1.5 to 0 eV": 0.85, "−0.3 to 0 eV": 0.96, "0 to 0.3 eV": 0.86, "0 to 1.5 eV": 1.08}, "shares_at_the_fermi_level_percent": {"Sc 3d": 78, "the rest": 22}, "states_at_the_fermi_level_per_eV_per_atom_of_its_element": {"Sc 3d": 1.3}}, "structure": {"cell": {"a": 9.601, "c": 4.67}, "sites": [["Sc", "2a", 0, 0, 0], ["Sc", "8h", 0.3352, 0.3352, 0], ["Mg", "8i", 0.3367, 0, 0]], "relaxed_in": "r²SCAN", "starting_structure": "a calculated one from the Alexandria database"}, "ground_state": {"method": "r²SCAN", "program": "our DFT code", "energy_above_hull_meV_per_atom": 46, "magnetic_order": "antiferromagnetic", "kind_of_order_is_decided_in_this_method": false}, "notes_on_the_results": {"notes": ["Within 1.5 eV of the Fermi level the density of states, per eV and atom and averaged over about 0.1 eV, is highest (1.41) at +0.85 eV. Within 1.5 eV of the Fermi level it is lowest (0.53) at −1.35 eV.", "The remaining notes are on the crystal's structure and ground state.", "The magnetic order is undecided, since the lowest states are too close to rank with confidence."]}, "run_times": {"this_property": ["Our DFT code, r²SCAN single point with density of states (18 atoms, 128 k-points, 686-point k-mesh for the density of states, spin-polarised): 47 s on 16 vCPUs (AMD EPYC)."]}}